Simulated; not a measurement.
{"formula": "Be2(BO3)(OH)·H2O", "space_group": "P1", "property": "Seebeck coefficient against doping and temperature", "of": {"carriers": "holes"}, "method": {"name": "Boltzmann equation at a constant relaxation time, on HSE06's bands with spin–orbit coupling, as our own script fitted them to its levels and r²SCAN's", "program": "The DFT code and BoltzTraP2 26.3.1", "known_error": "In our only tests with gaps over 1 eV in r²SCAN, on three oxides and TiCoSb, whose gaps reach 2.2 eV, it fell short of all 14 measured coefficients, typically by a third."}, "notes": ["BoltzTraP2 interpolated the bands from 423 k-points that symmetry leaves distinct, and misses further points near the edges by about 1 meV.", "Each mass is that of one parabolic band with as many holes and the same conductivity or Seebeck coefficient.", "The values without an axis are for grains of all orientations side by side. In so low a symmetry the axes are the conductivity's principal ones, which are found anew at each doping and temperature.", "While one sign of carrier conducts, the coefficient depends on how the relaxation time changes with energy, and not on its length. The second set of values has scattering in proportion to the density of states, which in doped crystals missed measurements by more, nearly always falling short, and sometimes had the wrong sign.", "Doping only moves the Fermi level in the static crystal's bands, which is crude at 10²¹ per cm³. Phonon drag and polarons are left out, and whether the crystal can be so doped or so heated isn't calculated.", "The remaining notes are on the crystal's structure and ground state.", "The gap in r²SCAN+rVV10 is typically 20 to 30% too narrow, by our tests."], "caution": "Some of these results are doubtful; see the notes after them.", "values": {"net_doping_per_cm3": [1e+18, 1e+19, 1e+20, 1e+21], "seebeck_coefficient_microvolt_per_K": {"300 K": [740, 542, 348, 179], "600 K": [827, 629, 431, 235], "900 K": [854, 656, 457, 258]}, "seebeck_coefficient_with_scattering_by_density_of_states_microvolt_per_K": {"300 K": [629, 431, 237, 72], "600 K": [750, 552, 355, 167], "900 K": [810, 611, 413, 220]}, "seebeck_coefficient_by_axis_microvolt_per_K": {"best conducting": {"300 K": [741, 543, 350, 183], "600 K": [829, 631, 433, 236], "900 K": [853, 655, 456, 257]}, "second": {"300 K": [732, 534, 340, 168], "600 K": [820, 622, 424, 229], "900 K": [852, 654, 455, 257]}, "third": {"300 K": [759, 561, 367, 198], "600 K": [838, 639, 441, 244], "900 K": [864, 666, 467, 268]}}, "conductivity_over_relaxation_time_1e18_per_ohm_m_s": {"300 K": [0.0061, 0.061, 0.6, 5.2], "600 K": [0.0037, 0.037, 0.37, 3.5], "900 K": [0.0027, 0.027, 0.26, 2.5]}, "conductivity_over_relaxation_time_by_axis_1e18_per_ohm_m_s": {"best conducting": {"300 K": [0.01, 0.1, 0.99, 8.8], "600 K": [0.0063, 0.063, 0.62, 5.8], "900 K": [0.0045, 0.045, 0.45, 4.2]}, "second": {"300 K": [0.0065, 0.064, 0.63, 5.3], "600 K": [0.0037, 0.037, 0.36, 3.3], "900 K": [0.0026, 0.026, 0.25, 2.4]}, "third": {"300 K": [0.0018, 0.018, 0.18, 1.6], "600 K": [0.0013, 0.013, 0.13, 1.2], "900 K": [0.00095, 0.0095, 0.095, 0.91]}}, "fermi_level_below_the_valence_band_top_eV": {"300 K": [-0.15, -0.09, -0.03, 0.04], "600 K": [-0.38, -0.26, -0.14, -0.02], "900 K": [-0.63, -0.45, -0.27, -0.09]}, "conductivity_mass_in_electron_masses": {"300 K": [4.6, 4.6, 4.7, 5.4], "600 K": [7.5, 7.5, 7.6, 8.1], "900 K": [11, 11, 11, 11]}, "seebeck_mass_in_electron_masses": {"300 K": [6.7, 6.8, 6.9, 8.0], "600 K": [6.6, 6.6, 6.6, 6.5], "900 K": [5.4, 5.4, 5.4, 5.2]}, "highest_power_factor_over_relaxation_time_1e10_W_per_m_K2_s": {"300 K": 17, "600 K": 19, "900 K": 17}, "doping_at_that_power_factor_per_cm3": {"300 K": 1e+21, "600 K": 1e+21, "900 K": 1e+21}, "seebeck_coefficient_at_that_power_factor_microvolt_per_K": {"300 K": 179, "600 K": 235, "900 K": 258}, "gap_of_these_bands_eV": 7.48}, "structure": {"cell": {"a": 4.413, "b": 4.427, "c": 5.241, "alpha": 91.36, "beta": 91.08, "gamma": 119.84}, "sites": [["Be", "1a", 0, 0, 0], ["Be", "1a", 0.3391, 0.678, 0.2064], ["H", "1a", 0.1253, 0.8639, 0.6099], ["H", "1a", 0.2359, 0.4684, 0.583], ["H", "1a", 0.7478, 0.8681, 0.6072], ["B", "1a", 0.6704, 0.3404, 0.0981], ["O", "1a", 0.3456, 0.6987, 0.5123], ["O", "1a", 0.3617, 0.0321, 0.1011], ["O", "1a", 0.6708, 0.6499, 0.101], ["O", "1a", 0.9797, 0.3398, 0.0917], ["O", "1a", 0.9941, 0.9798, 0.6845]], "relaxed_in": "r²SCAN+rVV10", "starting_structure": "a calculated one from the Open Quantum Materials Database"}, "ground_state": {"method": "r²SCAN+rVV10", "program": "dft", "energy_above_hull_meV_per_atom": 0, "magnetic_order": "none"}, "notes_on_the_results": {"notes": ["The bands are r²SCAN's, corrected by a fit to HSE06's own levels at 86 k-points. Near the edges the fit misses a point that is left out of it by about 1 meV, on average.", "The bands have a gap of 7.48 eV, against a gap of 6.23 eV in r²SCAN with spin–orbit coupling.", "Within 0.3 eV of their top, the valence bands have maxima at the zone-boundary point k = (0, 0.5, 0) (one valley) and at the zone-boundary point k = (0.5, 0, −0.5) (one valley, 0.07 eV lower). Here k is in the reciprocal axes of the conventional cell. Valleys with a barrier of under 15 meV between them count as one.", "The highest power factor is sought among the dopings of 10¹⁷ to 10²¹ per cm³ that give the coefficient the carriers' own sign, and leave the Fermi level within 0.5 eV of the gap. At 300, 600 and 900 K it is still rising at one of those limits."]}, "run_times": {"this_property": ["r²SCAN single point (11 atoms, 120 k-points): 7 s on 4 vCPUs (AMD EPYC).", "r²SCAN single point (11 atoms, 504 k-points): 9 s on 16 vCPUs (AMD EPYC).", "r²SCAN single point with band energies (11 atoms, 120 k-points, bands at 325 k-points): 8 s on 16 vCPUs (AMD EPYC).", "r²SCAN single point with band energies (11 atoms, 120 k-points, bands at 14 k-points): 8 s on 4 vCPUs (AMD EPYC).", "r²SCAN+SOC single point with band energies, 6 runs (11 atoms, 120 k-points): from 8 s (bands at 20 k-points) to 21 s (bands at 253 k-points) on 16 vCPUs (AMD EPYC), summing to 76 s.", "Gaussian-process model of a hybrid's correction to the bands, 3 runs: 3 to 4 s each on 4 vCPUs (Intel Xeon), summing to 11 s.", "HSE06+SOC single point with band energies, 2 runs (11 atoms, 75 k-points, light settings): 44 s (bands at 28 k-points) and 46 s (bands at 20 k-points) on 16 vCPUs (AMD EPYC).", "BoltzTraP2, band interpolation and Boltzmann transport (11 atoms, 10 bands, 423 irreducible k-points): 17 s on 4 vCPUs (Intel Xeon).", "BoltzTraP2, band interpolation and search for valleys (11 atoms, 10 bands, 423 irreducible k-points): 11 s on 4 vCPUs (AMD EPYC).", "Together these used 52 vCPU-minutes."]}}